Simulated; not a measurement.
{"formula": "NiPd4Au2", "space_group": "Cmmm", "property": "Mössbauer parameters", "of": {"nucleus": "197Au"}, "method": {"name": "r²SCAN", "program": "dft", "known_error": "Those of linear gold(I) were 11 to 38% too small, and those of square-planar gold(III) up to 1.9 mm/s off, most of all where the measured one is near zero. These runs use the DFT code's usual PAW data, as the ground state did."}, "notes": ["The hyperfine field rests on the calculated magnetic order, leaves out its orbital and dipolar parts, which can be as large, and isn't given as a value. It has hardly been tested at this nucleus, and may be several times off.", "Spin–orbit coupling is left out, which can move the gradients at and beside Au. In our tests it moved some heavy elements' by next to nothing, and Bi's in Bi₂Se₃ by over half.", "The gradients are those of the magnetic state, whose order, uneven filling of the orbitals or slight distortion can give a site a gradient or an asymmetry that the structure's symmetry forbids.", "The remaining notes are on the crystal's structure and ground state.", "r²SCAN can give a metal moments that are too large, or that the real one lacks, and can choose the wrong order."], "caution": "The crystal's structure or ground state is in some doubt; see the notes after the results.", "structure": {"cell": {"a": 2.79, "b": 27.7, "c": 2.772}, "sites": [["Ni", "2a", 0, 0, 0], ["Pd", "4i", 0, 0.131, 0], ["Pd", "4j", 0, 0.4404, 0.5], ["Au", "4j", 0, 0.2944, 0.5]], "relaxed_in": "r²SCAN", "starting_structure": "a calculated one from the Alexandria database"}, "values": {"sites": {"Au": {"isomer_shift_mm_per_s": null, "quadrupole_splitting_mm_per_s": -0.17, "contact_hyperfine_field_T": null}}}, "ground_state": {"method": "r²SCAN", "program": "dft", "energy_above_hull_meV_per_atom": 45, "magnetic_order": "antiferromagnetic", "kind_of_order_is_decided_in_this_method": false}, "notes_on_the_results": {"notes": ["The parameters are for atoms at rest. Velocities are for the γ ray of 77.3 keV. The splitting has the sign of eQVzz, for the ground level's tabulated quadrupole moment Q of +547 mb (Stone, IAEA, INDC(NDS)-0833, 2021).", "At Au the isomer shift comes out as +0.35 mm/s.", "At Au, a coarser mesh of k-points changes the quadrupole splitting by 0.05 mm/s.", "So its gradient, in 10²¹ V/m², isn't given as a value: Vzz = −1.44 along a (towards a neighbouring Au) and η = 0.90.", "At Au the calculation gives a contact hyperfine field of size 3.1 T.", "By Löwdin's projections in the DFT code, Au's d orbitals hold 9.75 electrons, and dxy + dx²−y² − (dxz + dyz)/2 − dz² is +0.01, with z along the axis of Vzz. These counts move charge from anions to cations, so they compare only between sites with like neighbours, and to about 0.03 electron. A positive imbalance makes Vzz more positive, but uneven p orbitals, which aren't counted, often outweigh it.", "The isomer shift is against a source in Pt, from the density at the nucleus by a straight line that is fitted to the measured shifts of 12 sites. It misses those by nearly a fifth of their range, so the shift isn't given as a value.", "The remaining notes are on the crystal's structure and ground state.", "The magnetic order is undecided, since the lowest states are too close to rank with confidence."]}, "run_times": {"this_property": ["r²SCAN single point with electric field gradients (14 atoms, 912 k-points, spin-polarised): 2.6 min on 16 vCPUs (Intel Xeon).", "r²SCAN single point with electric field gradients on a coarser k-mesh as a check (14 atoms, 396 k-points, spin-polarised): 2.9 min on 16 vCPUs (Intel Xeon).", "r²SCAN single point (14 atoms, 396 k-points, spin-polarised): 48 s on 16 vCPUs (AMD EPYC).", "Together these used 1.7 vCPU-hours."]}}